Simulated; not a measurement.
{"formula": "YIr2P", "space_group": "I4_1/amd", "property": "Bader charges", "method": {"name": "r²SCAN, with Bader's analysis of the density", "program": "our DFT code", "known_error": "In our tests on over 100 crystals, our DFT code's and VASP's mean charges of an element differed by 0.01 e in the median, and by about 0.3 e at most, in perchlorates, where our DFT code's match a calculation with all the electrons."}, "notes": ["Sites are numbered by element in the order of the structure's list, and are given only where an element's atoms differ by 0.05 e or more.", "A Bader charge is not an oxidation state: in a salt it's usually smaller, and in an alloy it also counts how the atoms share the space.", "Our own script averages the atoms' charges, and gives any maximum of the density on a bond between two like atoms of a non-metal or metalloid to those atoms.", "Electrons between the atoms, as in an electride, count as an atom's unless the density has a maximum there.", "The values leave out spin–orbit coupling."], "structure": {"origin_choice": 2, "cell": {"a": 3.966, "c": 35.092}, "sites": [["Y", "8e", 0, 0.25, 0.0503], ["Ir", "4a", 0, 0.75, 0.125], ["Ir", "4b", 0, 0.25, 0.375], ["Ir", "8e", 0, 0.25, 0.2272], ["P", "8e", 0, 0.25, 0.1633]], "relaxed_in": "r²SCAN", "starting_structure": "a calculated one, made by putting other elements into a structure from the Materials Project or the Crystallography Open Database and relaxing it with the learned potential PET-OMat"}, "values": {"mean_charges_e": {"Y": 1.83, "Ir": -0.84, "P": -0.15}, "charges_of_unlike_sites_e": {"Ir1": -0.53, "Ir2": -0.5, "Ir3": -1.17}, "mean_basin_volumes_Å3": {"Y": 14.0, "Ir": 20.7, "P": 13.7}}, "ground_state": {"method": "r²SCAN", "program": "our DFT code", "energy_above_hull_meV_per_atom": 0, "magnetic_order": "none"}, "run_times": {"this_property": ["Our DFT code, r²SCAN single point with Bader charges (16 atoms, 324 k-points): 74 s on 4 vCPUs (AMD EPYC)."]}}